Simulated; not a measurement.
{"formula": "Mg3MnTe4", "space_group": "Pmn2_1", "property": "spontaneous polarisation and its reversal", "method": {"name": "r²SCAN+rVV10, by the Berry phase along a path from a relaxed non-polar structure, at 0 K", "program": "The DFT code, with our own scripts for that structure, the path, the branch and the barrier", "known_error": "In our tests on 22 ferroelectric phases, the polarisation at 0 K was typically 28% from the one measured at finite temperature and usually too high, by half or more in all five with barriers under 5 meV per atom. At worst it was 6.6 times the measured one in SrBi₂Ta₂O₉ and 3.5 times in Sn₂P₂S₆, or 1.9 and 2.3 times other published values, which we took up only after seeing those misses. No measurement tests the barrier or the field."}, "notes": ["The polarisation is the change from the reference, a non-polar structure halfway to the reversed crystal, on the one branch that the Berry phase follows over 11 points of a path from there to the crystal, which are interpolated and not relaxed. It is the charge that this route carries, and one that moves other atoms, or turns whole molecules, can give another size or the opposite sign.", "The reference was relaxed with its symmetry held, and is given with its own axes, origin and order of sites.", "The shifts of the crystal's sites run from the reference to the crystal, and are measured from the mean of the Te atoms.", "The reference is the top of the path. Another route could be easier.", "The ideal field comes from the path's steepest slope of the energy against the polarisation, with the whole crystal turning over at once. Real crystals switch at far lower fields, by moving the walls between domains, if they don't break down first.", "The values leave out spin–orbit coupling.", "The remaining notes are on the crystal's structure and ground state.", "Without a U, the gap in r²SCAN+rVV10 of a compound with moments on an open d shell can be several times too narrow.", "With spin–orbit coupling a gap in r²SCAN+rVV10 is usually too narrow, so it needn't be nearer the real one than the gap without.", "r²SCAN+rVV10 can choose the wrong magnetic order, or give one to a crystal that really has none."], "caution": "The crystal's structure or ground state is in some doubt; see the notes after the results.", "values": {"spontaneous_polarisation_μC_per_cm2": 44.4, "switching_barrier_upper_bound_meV_per_atom": 86.0, "polar_well_depth_upper_bound_meV_per_atom": 86.0, "ideal_switching_field_upper_bound_MV_per_cm": 26.6, "its_components_along_the_axes_μC_per_cm2": {"c": -44.4}, "quanta_between_branches_μC_per_cm2": {"c": 22.5}, "shifts_along_the_polarisation_Å": {"Mg1": 0.92, "Mg2": 0.92, "Mn": 0.92, "Te1": 0.01, "Te2": -0.04, "Te3": 0.02}, "reference_band_gap_eV": 0.98, "reference_energy_above_the_crystal_meV_per_atom": 86.0, "reference_structure": {"space_group": "Pmmn", "origin_choice": 2, "cell": {"a": 6.144, "b": 9.648, "c": 8.362}, "sites": [["Mg", "2a", 0.25, 0.25, 0.1661], ["Mg", "4e", 0.25, 0.5006, 0.6668], ["Mn", "2b", 0.25, 0.75, 0.1671], ["Te", "2a", 0.25, 0.25, 0.8327], ["Te", "2b", 0.25, 0.75, 0.8381], ["Te", "4e", 0.25, 0.5029, 0.3316]]}}, "structure": {"cell": {"a": 9.067, "b": 7.849, "c": 7.399}, "sites": [["Mg", "2a", 0, 0.1649, 0], ["Mg", "4b", 0.2496, 0.3327, 0.4995], ["Mn", "2a", 0, 0.8326, 0.4995], ["Te", "2a", 0, 0.1611, 0.6224], ["Te", "2a", 0, 0.8319, 0.1297], ["Te", "4b", 0.2468, 0.6687, 0.622]], "relaxed_in": "r²SCAN+rVV10", "starting_structure": "a calculated one from the Alexandria database"}, "ground_state": {"method": "r²SCAN+rVV10", "program": "dft", "energy_above_hull_meV_per_atom": 11, "magnetic_order": "antiferromagnetic"}, "notes_on_the_results": {"notes": ["The path has a gap at every point that was calculated.", "The remaining notes are on the crystal's structure and ground state.", "The ground state's band edges weren't searched for again with spin–orbit coupling, so its gap with that may be too wide."]}, "run_times": {"this_property": ["r²SCAN+rVV10 relaxation, 2 runs (32 atoms, 12 k-points, spin-polarised): 4.1 min (5 steps) and 11 min (11 steps) on 16 vCPUs (Intel Xeon).", "r²SCAN+rVV10 single point (32 atoms, 40 k-points, spin-polarised): 76 s on 16 vCPUs (Intel Xeon).", "r²SCAN+rVV10 single point with band energies, 3 runs (32 atoms, 40 k-points, spin-polarised): from 98 s (bands at 17 k-points) to 4.4 min (bands at 48 k-points) on 16 vCPUs, summing to 9.3 min.", "r²SCAN+rVV10 single point with Berry-phase polarisation, 14 runs (32 atoms, 36 k-points, spin-polarised): 8.3 to 15 min each on 16 vCPUs, summing to 2.6 h.", "Together these used 48 vCPU-hours."]}}